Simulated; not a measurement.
{"formula": "Y2RhIrAl4", "space_group": "Amm2", "property": "relaxed structure and formation energy", "method": {"name": "r²SCAN", "program": "dft", "known_error": "On alloys and other crystals with few anions or none in our tests, it missed measured formation enthalpies by 0.05 eV per atom and volumes by 1.5% on average. Its competing phases and elements may have used any of our builds. Put on one zero, their energies agreed within 0.13 meV per atom in nine of ten, but about one magnetic run in fifty ended in another state."}, "notes": ["A learned potential took the relaxation's first steps, and DFT finished it. No distortion of lower symmetry was looked for, except any that an order of spins or orbitals brings, so the crystal may be unstable against one.", "The values with spin–orbit coupling rest on a further run, with no atom moved. All the others leave it out.", "The hull is built from a list of measured and predicted phases of these elements, in the same method. Most of those were relaxed by a learned potential and then loosely by DFT, which in a few left the potential's cell as it was.", "In our tests the cohesive energies of 22 transition metals missed by 0.4 eV per atom on average, and a compound carries its elements' errors in proportion.", "The states at the Fermi level are averaged over about 0.1 eV.", "A label such as Y1 counts that element's sites, in the structure's order.", "The formation energy is relative to hcp Y (ferromagnetic in r²SCAN, unlike the real metal; the moments lower that metal by about 40 meV per Y atom), fcc Rh, fcc Ir and fcc Al.", "Our list of phases has no other structure of this formula, so none was compared."], "values": {"formation_energy_eV_per_atom": -0.904, "energy_above_hull_meV_per_atom": 31, "cohesive_energy_eV_per_atom": 5.3, "band_gap_eV": 0.0, "states_at_fermi_level_per_eV_per_atom": 0.61, "unenhanced_sommerfeld_coefficient_mJ_per_K2_per_mol_of_atoms": 1.44, "density_g_per_cm3": 6.36, "volume_Å3_per_atom": 18.95, "magnetic_order": "none", "formation_energy_with_spin_orbit_eV_per_atom": -0.902, "band_gap_with_spin_orbit_eV": 0.0, "states_at_fermi_level_with_spin_orbit_per_eV_per_atom": 0.6, "dimensions_of_bonding": 3, "is_polar": true, "nearest_neighbours_Å": {"Ir–Al": 2.54, "Rh–Al": 2.54, "Y–Rh": 2.82, "Y–Ir": 2.86}, "neighbours": {"Y1": "3 Rh (1 at 2.82 and 2 at 3.09 Å) and 10 Al (4 at 3.17, 2 at 3.18 and 4 at 3.36 Å)", "Y2": "3 Ir (1 at 2.86 and 2 at 3.07 Å) and 10 Al (6 at 3.16 and 4 at 3.38 Å)", "Rh": "6 Al (2 at 2.54 and 4 at 2.56 Å) and 3 Y (1 at 2.82 and 2 at 3.09 Å)", "Ir": "6 Al (2 at 2.54 and 4 at 2.57 Å) and 3 Y (1 at 2.86 and 2 at 3.07 Å)", "Al1": "1 Ir at 2.54 Å, 2 Rh at 2.56 Å, 3 Al (1 at 2.76 and 2 at 2.92 Å) and 5 Y (2 at 3.16, 1 at 3.18 and 2 at 3.36 Å) [1 more Al at 3.33 Å]", "Al2": "1 Rh at 2.54 Å, 2 Ir at 2.57 Å, 3 Al (1 at 2.77 and 2 at 2.92 Å) and 5 Y (1 at 3.16, 2 at 3.17 and 2 at 3.38 Å) [1 more Al at 3.33 Å]"}, "shortest_distances_of_other_pairs_Å": {"Y–Y": 3.79}, "lowest_mixture_of_other_formulas": [{"formula": "Y6Ir5Al7", "space_group": "P6_3/mcm", "share_of_atoms": 0.45, "formation_energy_eV_per_atom": -0.984, "structure_is_by_analogy": true}, {"formula": "Y2Rh3Al9", "space_group": "Cmcm", "share_of_atoms": 0.438, "formation_energy_eV_per_atom": -0.894, "structure_is_from": "the Materials Project"}, {"formula": "YRhAl", "space_group": "Pnma", "share_of_atoms": 0.075, "formation_energy_eV_per_atom": -0.956, "structure_is_by_analogy": true}, {"formula": "Y2RhAl3", "space_group": "P6_3/mmc", "share_of_atoms": 0.037, "formation_energy_eV_per_atom": -0.781, "structure_is_from": "Alexandria"}], "energy_above_that_mixture_meV_per_atom": 31}, "structure": {"cell": {"a": 7.121, "b": 4.165, "c": 10.224}, "sites": [["Y", "2a", 0, 0, 0], ["Y", "2b", 0.5, 0, 0.1271], ["Rh", "2a", 0, 0, 0.2762], ["Ir", "2b", 0.5, 0, 0.8474], ["Al", "4c", 0.1939, 0, 0.7204], ["Al", "4c", 0.3055, 0, 0.4044]], "relaxed_in": "r²SCAN", "before_relaxation": {"source": "a calculated one from the Open Quantum Materials Database", "space_group": "Amm2", "cell": {"a": 7.15, "b": 4.187, "c": 10.208}, "sites": [["Y", "2a", 0, 0, 0], ["Y", "2b", 0.5, 0, 0.1306], ["Rh", "2a", 0, 0, 0.2789], ["Ir", "2b", 0.5, 0, 0.8491], ["Al", "4c", 0.1947, 0, 0.7179], ["Al", "4c", 0.3049, 0, 0.4109]]}}, "notes_on_the_results": {"notes": ["No lower state came from starting with parallel or opposed spins."]}, "run_times": {"relaxation_and_ground_state": ["The learned potential PET-MAD, first guess at the structure, which DFT may not use (8 atoms): 12 s on 4 vCPUs (AMD EPYC).", "r²SCAN single point, 9 runs (8 atoms): from 11 s (240 k-points, light settings) to 31 s (600 k-points) on 4 vCPUs (AMD EPYC), summing to 2.8 min.", "r²SCAN single point, 4 runs (16 atoms, spin-polarised, light settings): from 13 s to 23 s (both of those: 120 k-points) on 16 vCPUs (AMD EPYC), summing to 68 s.", "r²SCAN relaxation, 2 runs (8 atoms): 12 s (240 k-points, 5 steps) and 14 s (600 k-points, 4 steps) on 16 vCPUs (AMD EPYC).", "r²SCAN single point with band energies (8 atoms, 288 k-points, bands at 244 k-points): 6 s on 16 vCPUs (AMD EPYC).", "r²SCAN single point with density of states (8 atoms, 108 k-points, 864-point k-mesh for the density of states): 24 s on 4 vCPUs (AMD EPYC).", "r²SCAN+SOC single point with density of states (8 atoms, 108 k-points, 864-point k-mesh for the density of states): 23 s on 16 vCPUs (AMD EPYC).", "Together these used 46 vCPU-minutes."]}}